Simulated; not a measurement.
{"what": "Modifying a surface, as before an etch: added Cl, on bare AlN(10-10)", "coverage": "12 Cl atoms in the cell, which is 13.0 per nm², or 2 for each (1×1) cell of the unreconstructed face", "series": "The coverage changes, through 2, 4, 6, 8 and 12 in the cell.", "method": "Plane-wave PAW DFT in our DFT code, with a smooth cutoff centred on 570 eV, a Γ-centred 2×2 mesh, a dipole correction, and Gaussian smearing of 0.02 eV, extrapolated to zero. Slabs and gases were relaxed in r²SCAN+rVV10. RPBE, rev-vdW-DF2 and HSE06 are single points on the r²SCAN+rVV10 structures and lattice, and of those only rev-vdW-DF2 has dispersion. The cell keeps the untreated lattice, so a modified layer can be strained. Energies have no zero-point, thermal or spin–orbit terms, and none is a barrier. Each slab's energy had a search for lower electronic states, spin-polarised ones included (a lighter one in HSE06). Each gas is the lowest of a few shapes, in each functional's own lowest spin, which needn't be the measured ground state.", "starting_surface": "Al₄₈N₄₈, over 92.6 Å². The slab was cut from the bulk crystal, with 4 bilayers and a bare, relaxed back. The lowest 2 are held.", "search": "Basin hopping with short anneals, on the learned potentials PET-MAD-XS and PET-MAD-S (1.6), which have no spin, tried 19,371 structures, with the added atoms on the surface, in its bonds and beneath it. From the lowest, 400 more were tried on another learned potential. In at least one round the lowest there didn't count, as part of its layer had come off or stood too high. The lowest structures on like materials, at a neighbouring coverage (after a further search) and with other added elements were also tried here, first on a learned potential. The structure shown was missed by this coverage's own search, and made from the lowest on a material with other elements of the same groups. The surface's own atoms could move, but none was added or lost. A structure didn't count if a molecule had come off, if two like added atoms had bonded, if one lay among the held atoms, or if it stood over 6 Å above the starting top. DFT calculated 27 of them and relaxed 19, with PET-MAD-S choosing the optimiser's steps. DFT ranked them without spin, apart from the few that had a search for lower states, and then tried 10 of the others again with spin. The lowest in this cell needn't be the real surface's form, nor one that it can reach.", "known_errors": "This surface's values haven't been checked against measurements. On elemental metals, r²SCAN+rVV10 overbound 14 measured adatoms by a mean 12% of their bonds (0.41 eV), and RPBE erred by 5%. Against nine measured enthalpies of reactions among main-group gases, the bare electronic energies were off by a mean 2% (0.16 eV) in r²SCAN+rVV10, 8% in RPBE, 5% in rev-vdW-DF2 and 2% in HSE06. Against four of tungsten's fluorides, which also lack spin–orbit coupling, r²SCAN+rVV10 overbound by a mean 7% (0.9 eV). Removal energies haven't been checked against measurements, and aren't etch rates. They can jump by several eV between coverages, with how well the hole heals. Of about 1,600 whose remaining atoms another calculation also reached, a fifth were over 10% lower with the rest in its lowest known form. RPBE's removal energies can be far below the others'. In one test each on Si, TiN and HfO₂, relaxing the slabs in RPBE at its own volume raised them by 1, 5 and 19% (up to 0.65 eV), which closed under a fifth of that difference. A second search, twice as hard and from another seed, ended over 0.05 eV a cell above or below the first in 3 of 78 plain overlayers, and in 33 of 76 rebuilt layers. Those 33 differed by a median 3% of the mean reaction energy (0.04 eV), and four by over 10%. On the same structures and one k-point, VASP differed from our DFT code by a mean 0.7% in both 173 reaction energies (0.01 eV) and 100 removal energies (0.03 eV). Lower structures can still have been missed. A rebuilt layer's shift of levels depends on the structure that its search ended in, which all the methods share. In 76 such layers a second search moved it by a mean 22% (0.24 eV) in r²SCAN+rVV10, and by up to 2 eV, with a change of sign. It moved 78 plain overlayers' shifts by a mean 4%, and seven of those by 0.05 to 0.5 eV.", "lowest_structure_in_r²SCAN+rVV10": "Back bonds broken in the cell: 16. Added atoms that lie beneath a neighbour: 0. Atoms other than H, N, O, S and halogens that lie over 1.2 Å from the starting places that they best match: 5 Al (up to 3.3 Å; 4 lifted by over 1.5 Å, and at most 2.4). New bonds among the surface's own atoms: 5 Al–N and 3 N–N. Formed, and still on the surface: 1 N₂ and 1 N₃.", "reaction_energies_eV (negative is downhill)": [{"reaction": "1/2 Cl₂(g) → Cl(surface)", "mean_from_the_starting_surface": {"r²SCAN+rVV10": -1.56, "RPBE": -1.05, "rev-vdW-DF2": -1.41, "HSE06": -1.28}, "methods_on_its_sign": "they agree", "mean_from_8_to_12_in_the_cell": {"r²SCAN+rVV10": -0.71, "RPBE": -0.21, "rev-vdW-DF2": -0.62, "HSE06": -0.43}}, {"reaction": "Cl(g) → Cl(surface)", "mean_from_the_starting_surface": {"r²SCAN+rVV10": -2.87, "RPBE": -2.34, "rev-vdW-DF2": -2.83, "HSE06": -2.58}, "methods_on_its_sign": "they agree"}, {"reaction": "HCl(g) → Cl(surface) + 1/2 H₂(g)", "mean_from_the_starting_surface": {"r²SCAN+rVV10": -0.6, "RPBE": -0.14, "rev-vdW-DF2": -0.55, "HSE06": -0.3}, "methods_on_its_sign": "they agree"}], "taking_off_an_atom": {"about": "The energy to take one atom of the surface into the gas, alone or with ligands from within 5 Å. PET-MAD-S ranked up to 12 unlike atoms that have enough within that reach, mostly with only their own and the nearest others, and DFT relaxed what the easiest of those left behind. That had no further search, so each value is an upper bound on its reaction's energy in this cell. A lone atom was taken from a modified site. Bonds and moves are net changes, since a like atom can drop into the hole. Only these products were tried.", "from_this_surface": [{"leaves_as": "AlCl₃(g)", "its_unpaired_electrons_in_r²SCAN+rVV10": 0, "energy_eV": {"r²SCAN+rVV10": 1.53, "RPBE": -1.03, "rev-vdW-DF2": 1.26, "HSE06": 0.36}, "methods_on_the_sign": "they disagree, though the two with dispersion agree", "bonds_cut": {"Al–N": 1, "Al–Cl": 3}, "net_bonds_gained_by_the_rest": {"Al–Cl": 1}, "its_ligands": "It had 3 of its 3 ligands, but by the net change it left 1 of those behind, and took 1 from other atoms.", "atoms_tried": 7, "largest_move_of_the_rest_Å": 1.31}]}, "the_modified_layer": {"about": "All in r²SCAN+rVV10, as means over each group. For the surface's own atoms, two numbers are the values before and after the modification. Bonds are judged by distance. A back bond joins two of the starting surface's atoms, other than H and terminal groups, and counts as broken once it's 25% longer, its N is within 1.2 Å of another, or another atom has gone into it. ICOHP (more negative for a stronger covalent bond, and not a bond energy) and the bond order ICOBI come from our DFT code's own, still provisional projection, and compare only between bonds of the same elements. Bader's charges are left out where their basins are in doubt. Löwdin's depend on the projection, and show only trends.", "added_atoms": [{"atoms": "6 Cl, bonded to 2 Al", "height_over_those_Å": 1.4, "Bader_charge_e": -0.86, "Löwdin_charge_e": -0.1, "Cl–Al": {"length_Å": 2.239, "range_Å": [2.19, 2.43], "ICOHP_eV": -5.11, "ICOBI": 0.56}}, {"atoms": "6 Cl, bonded to 1 Al", "height_over_those_Å": 1.23, "Bader_charge_e": -0.81, "Löwdin_charge_e": -0.27, "Cl–Al": {"length_Å": 2.139, "range_Å": [2.11, 2.22], "ICOHP_eV": -6.81, "ICOBI": 0.79}}], "lowest_and_highest_added_atom_over_the_starting_top_Å": [-0.65, 3.45], "mean_distance_to_the_nearest_like_added_atom_Å": {"Cl": 3.1}, "the_surface's_atoms": [{"atoms": "4 Al, bonded to 1 Cl of the added atoms", "rise_Å": -0.04, "Bader_charge_e": [2.47, 2.5], "change_of_Löwdin_charge_e": -0.11, "back_bonds_an_atom": {"before": 3.5, "kept": 2.5, "broken": 1.0, "new": {"N": 0.8}}, "kept_back_bonds": {"to": "N", "length_Å": [1.858, 1.915], "ICOHP_eV": [-5.9, -5.21], "ICOBI": [0.663, 0.565]}}, {"atoms": "2 Al, bonded to 2 Cl of the added atoms", "rise_Å": 0.21, "Bader_charge_e": [2.47, 2.49], "change_of_Löwdin_charge_e": -0.16, "back_bonds_an_atom": {"before": 3.5, "kept": 2.5, "broken": 1.0}, "kept_back_bonds": {"to": "N", "length_Å": [1.858, 1.907], "ICOHP_eV": [-5.83, -5.18], "ICOBI": [0.673, 0.572]}}, {"atoms": "2 lifted Al, bonded to 2 Cl of the added atoms", "rise_Å": 2.2, "Bader_charge_e": [2.47, 2.48], "change_of_Löwdin_charge_e": -0.16, "back_bonds_an_atom": {"before": 3.5, "kept": 2.0, "broken": 1.5}, "kept_back_bonds": {"to": "N", "length_Å": [1.83, 1.892], "ICOHP_eV": [-6.3, -5.42], "ICOBI": [0.726, 0.615]}}, {"atoms": "2 lifted Al, bonded to 3 Cl of the added atoms", "rise_Å": 2.16, "Bader_charge_e": [2.43, 2.47], "change_of_Löwdin_charge_e": -0.23, "back_bonds_an_atom": {"before": 3.0, "kept": 0.5, "broken": 2.5, "new": {"N": 0.5}}, "kept_back_bonds": {"to": "N", "length_Å": [1.76, 1.788], "ICOHP_eV": [-7.38, -6.31], "ICOBI": [0.972, 0.772]}}], "broken_back_bonds_in_the_cell": 16}, "levels_eV": {"about": "The edges are the highest filled and lowest empty levels on the mesh, from the vacuum over the top face. The whole slab's are often states of its untreated back, so the upper half's take only levels with a third or more of their weight above about the starting slab's middle, and can jump by 1 eV or more as a level crosses that share. They are a thin slab's, which may be surface states, and aren't the bulk's ionisation energy or electron affinity.", "edges": {"r²SCAN+rVV10": {"before": {"whole_slab": [-5.83, -2.68], "upper_half": [-5.83, -2.68]}, "after": {"whole_slab": [-7.27, -4.66], "upper_half": [-7.27, -4.63]}}, "HSE06": {"before": {"whole_slab": [-6.3, -2.43], "upper_half": [-6.3, -2.43]}, "after": {"whole_slab": [-7.85, -4.56], "upper_half": [-7.85, -4.19]}}}, "rise_of_the_vacuum_level_over_the_held_atoms'_potential": {"r²SCAN+rVV10": 2.08, "RPBE": 2.03, "rev-vdW-DF2": 1.9, "HSE06": 2.25}}, "other_structures": {"others_that_r²SCAN+rVV10_relaxed_to_within_0.01_to_0.2_eV_a_cell": 0, "some_with_other_sites_or_bonds (which needn't be the next lowest)": [{"r²SCAN+rVV10_energy_above_this_one_eV_a_cell": 1.71, "added_atoms": "6 Cl bonded to 1 Al; 3 Cl bonded to 2 Al; 2 Cl bonded to 1 Al and 1 N; 1 Cl bonded to 2 Al, with at least one of those over 0.6 Å above it. Broken bonds of the surface's own: 9. New ones: 3."}, {"r²SCAN+rVV10_energy_above_this_one_eV_a_cell": 1.72, "added_atoms": "8 Cl bonded to 2 Al; 4 Cl bonded to 1 Al. Broken bonds of the surface's own: 14. New ones: 6."}, {"r²SCAN+rVV10_energy_above_this_one_eV_a_cell": 1.87, "added_atoms": "5 Cl bonded to 2 Al; 4 Cl bonded to 1 Al; 2 Cl bonded to 1 N; 1 Cl bonded to 3 Al, with at least one of those over 0.6 Å above it. Broken bonds of the surface's own: 11. New ones: 5."}]}, "structure": {"about": "Relaxed in r²SCAN+rVV10, in Cartesian Å, and without its 48 deepest atoms.", "cell": [[10.556, 0.0, 0.0], [-4.685, 8.773, 0.0], [0.0, 0.0, 28.0]], "added": ["Cl 3.12 1.11 14.31", "Cl -1.98 3.71 14.28", "Cl -0.03 0.09 14.15", "Cl 2.96 7.60 13.87", "Cl 6.14 1.58 13.83", "Cl 4.21 4.37 13.37", "Cl 0.98 2.96 13.00", "Cl 7.01 6.19 12.98", "Cl -0.64 7.28 12.84", "Cl 1.97 6.08 11.38", "Cl -0.65 4.61 11.14", "Cl 6.78 0.14 10.21"], "others": ["Al 4.33 2.31 12.83", "Al 1.49 0.92 12.80", "Al 7.56 2.84 12.65", "Al 4.32 8.44 12.50", "N 8.71 1.50 11.91", "Al -2.16 7.13 11.22", "N 6.72 3.67 11.22", "N 1.72 0.13 11.15", "Al 5.94 5.56 11.13", "N 4.22 1.92 11.09", "N 4.93 7.42 11.09", "N 2.36 3.45 10.81", "N 8.97 2.02 10.76", "Al 3.30 0.65 10.22", "Al 5.27 3.10 10.17", "Al -4.53 8.60 10.14", "Al 3.70 6.54 10.08", "Al 8.02 4.25 10.05", "N -3.16 6.05 10.01", "Al 0.31 6.23 9.96", "N 4.58 4.87 9.94", "N 9.77 1.46 9.91", "N -0.78 7.65 9.90", "N 1.79 3.26 9.88", "N 5.71 2.47 8.30", "N 3.02 0.95 8.27", "N 0.66 5.41 8.27", "N 8.49 3.82 8.26", "N -4.38 8.24 8.26", "Al -3.48 6.56 8.26", "N 3.44 6.75 8.21", "Al 9.39 2.17 8.20", "Al 6.60 0.81 8.18", "Al 4.37 5.08 8.13", "Al -0.82 8.03 8.11", "Al 1.50 3.75 8.05", "Al 1.39 0.73 7.38", "Al 4.51 8.05 7.38", "Al 4.08 2.19 7.37", "Al -1.01 5.12 7.35", "Al 6.84 3.66 7.34", "Al 1.80 6.64 7.34", "N 8.27 0.94 7.32", "N 3.19 3.86 7.31", "N 0.47 2.42 7.31", "N 0.87 8.28 7.31", "N 6.00 5.33 7.28", "N -1.89 6.77 7.27"]}, "run_times": ["r²SCAN+rVV10 relaxation of the starting surface in our DFT code, with other functionals' single points (96 atoms): 544 s on 16 vCPUs (Intel Xeon).", "r²SCAN+rVV10 relaxations of a gas in our DFT code, with other functionals' single points, 5 runs (1 to 4 atoms): 29 to 291 s each on 8 vCPUs (AMD EPYC).", "relaxations with the treatment undone, on the learned potential PET-MAD-S (1.6): 23 s on 16 vCPUs (Intel Xeon).", "HSE06 single points in our DFT code, from r²SCAN+rVV10's states (96 atoms): 525 s on 32 vCPUs (AMD EPYC 9755).", "basin hopping on the learned potentials PET-MAD-XS and PET-MAD-S (1.6), 4 runs (108 atoms): 1,809 to 3,132 s each on 16 vCPUs (AMD EPYC).", "random changes to structures, with no calculation, 2 runs: 8 to 9 s each on 4 vCPUs (AMD EPYC).", "relaxations with a learned potential, and not DFT, 7 runs (108 atoms): 1 to 28 s each on one shared H100.", "r²SCAN+rVV10 relaxations of a coverage's candidates in our DFT code, with other functionals' single points, 8 runs (108 atoms): 273 to 2,496 s each on 16 vCPUs (AMD EPYC, AMD EPYC 9755, Intel Xeon, Intel Xeon 6975P-C).", "r²SCAN+rVV10 relaxations of the surfaces that products leave behind, in our DFT code, with other functionals' single points (104 atoms): 408 s on 16 vCPUs (AMD EPYC).", "HSE06 single points in our DFT code, from r²SCAN+rVV10's states (108 atoms): 38 s on one H100."]}